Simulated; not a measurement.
{"formula": "TbAu2Al2", "space_group": "P4/nmm", "property": "electric field gradients and quadrupole couplings", "method": {"name": "r²SCAN", "program": "our DFT code", "known_error": "These runs use's own PAW data, which differ from the ground state's."}, "notes": ["The gradients are for atoms at rest. Vzz is the tensor's principal value of largest size. A coupling is the size of eQVzz/h, for the isotope's tabulated quadrupole moment Q (Stone, IAEA, INDC(NDS)-0833, 2021). A site's number counts its element's sites in the structure's order.", "Spin–orbit coupling is left out, which can move the gradients at and beside Au. In our tests it moved some heavy elements' by next to nothing, and Bi's in Bi₂Se₃ by over half.", "In our tests on five metals of lanthanides with 4f in the core, each relaxed in both codes, our DFT code's and VASP's gradients at atoms other than the lanthanide and Pt differed by up to a quarter, and small ones and their asymmetries by more.", "Any hyperfine field from the 4f moments of Tb is left out.", "The remaining notes are on the crystal's structure and ground state.", "Tb is calculated as trivalent, with its 4f electrons held in the core, so their moment and levels are left out. Its PAW file is pslibrary's, regenerated with an added f projector that was set by agreement with VASP.", "The ground state's values with spin–orbit coupling are our DFT code's without it, plus the changes that VASP finds in r²SCAN, since our DFT code can't add it with our PAW files that hold 4f electrons in the core."], "caution": "Some of these results are doubtful; see the notes after them.", "values": {"sites": {"Tb": {"Vzz_1e21_V_per_m2": null}, "Au1": {"Vzz_1e21_V_per_m2": -11.4, "asymmetry": 0.0, "Vzz_axis": "along c", "isotope": "197Au", "quadrupole_coupling_size_MHz": 151, "highest_NQR_line_MHz": 75.4}, "Au2": {"Vzz_1e21_V_per_m2": 7.68, "asymmetry": 0.0, "Vzz_axis": "along c (towards a neighbouring Al)", "isotope": "197Au", "quadrupole_coupling_size_MHz": 102, "highest_NQR_line_MHz": 50.8}, "Al1": {"Vzz_1e21_V_per_m2": -0.42, "asymmetry": 0.0, "isotope": "27Al", "quadrupole_coupling_size_MHz": 1.49, "highest_NQR_line_MHz": 0.447}, "Al2": {"Vzz_1e21_V_per_m2": -0.18, "asymmetry": 0.0, "isotope": "27Al", "quadrupole_coupling_size_MHz": 0.653, "highest_NQR_line_MHz": 0.196}}}, "structure": {"origin_choice": 2, "cell": {"a": 4.314, "c": 10.464}, "sites": [["Tb", "2c", 0.25, 0.25, 0.249], ["Au", "2a", 0.75, 0.25, 0], ["Au", "2c", 0.25, 0.25, 0.6333], ["Al", "2b", 0.75, 0.25, 0.5], ["Al", "2c", 0.25, 0.25, 0.868]], "relaxed_in": "r²SCAN", "starting_structure": "a calculated one from the Materials Project"}, "ground_state": {"method": "r²SCAN", "program": "our DFT code", "energy_above_hull_meV_per_atom": 0, "magnetic_order_without_4f_moments": "none"}, "notes_on_the_results": {"notes": ["In 10²¹ V/m², Vzz comes out as +6.76 (asymmetry 0.00) at Tb. That isn't given as a value, since the 4f electrons are frozen as a round shell, which leaves out their own gradient.", "By Löwdin's projections in our DFT code, Au1's d orbitals hold 9.59 electrons, and dxy + dx²−y² − (dxz + dyz)/2 − dz² is +0.02, with z along the axis of Vzz; Au2's d orbitals hold 9.53 electrons, and dxy + dx²−y² − (dxz + dyz)/2 − dz² is 0.00, with z along the axis of Vzz. These counts move charge from anions to cations, so they compare only between sites with like neighbours, and to about 0.03 electron. A positive imbalance makes Vzz more positive, but uneven p orbitals, which aren't counted, often outweigh it.", "The gradient at Au1 and Au2 is less sure than the known error says. Those of linear gold(I) were 11 to 38% too small, and those of square-planar gold(III) up to 1.9 mm/s off, most of all where the measured one is near zero.", "At Al1 and Al2, a coarser mesh of k-points may change the gradient by up to a quarter, or by 0.04 × 10²¹ V/m² where it is small."]}, "run_times": {"this_property": ["Our DFT code, r²SCAN single point with electric field gradients (10 atoms, 2,000 k-points): 2.0 min on 4 vCPUs (Intel Xeon).", "Our DFT code, r²SCAN single point with electric field gradients on a coarser k-mesh as a check (10 atoms, 968 k-points): 21 s on 4 vCPUs (Intel Xeon).", "Our DFT code, r²SCAN single point (10 atoms, 432 k-points): 17 s on 4 vCPUs (AMD EPYC).", "Together these used 11 vCPU-minutes."]}}